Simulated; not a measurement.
{"formula": "Ag6PbF12", "space_group": "R-3", "property": "relaxed structure and formation energy", "method": {"name": "r²SCAN", "program": "our DFT code", "known_error": "On oxides and halides in our tests, it missed measured formation enthalpies by 0.07 eV per atom and volumes by 1% on average. Its competing phases and elements may have used any of our builds. Put on one zero, their energies agreed within 0.13 meV per atom in nine of ten, but about one magnetic run in fifty ended in another state."}, "notes": ["A learned potential took the relaxation's first steps, and DFT finished it. No distortion of lower symmetry was looked for, except any that an order of spins or orbitals brings, so the crystal may be unstable against one.", "The values with spin–orbit coupling rest on a further run, with no atom moved and the spins started along c. All the others leave it out. In our tests on six compounds, our DFT code and VASP differed by 0.01 eV per atom on average in the coupling's effect on the formation energy.", "The hull is built from a list of measured and predicted phases of these elements, in the same method. Most of those were relaxed by a learned potential and then loosely by DFT, which in a few left the potential's cell as it was.", "In our tests the cohesive energies of 22 transition metals missed by 0.4 eV per atom on average, and a compound carries its elements' errors in proportion.", "Without spin–orbit coupling, which lowers free atoms of Tl, Pb, Bi and Po, the cohesive energy is too high.", "The states at the Fermi level are averaged over about 0.1 eV.", "A label such as F1 counts that element's sites, in the structure's order.", "The formation energy is relative to fcc Ag, fcc Pb and F₂ molecules.", "Our list of phases has no other structure of this formula, so none was compared.", "Without a U, r²SCAN can turn an insulating oxide or halide with moments into a metal.", "r²SCAN can give a metal moments that are too large, or that the real one lacks, and can choose the wrong order."], "values": {"formation_energy_eV_per_atom": -1.476, "energy_above_hull_meV_per_atom": 20, "cohesive_energy_eV_per_atom": 3.09, "band_gap_eV": 0.0, "states_at_fermi_level_per_eV_per_atom": 0.42, "unenhanced_sommerfeld_coefficient_mJ_per_K2_per_mol_of_atoms": 1.0, "density_g_per_cm3": 6.16, "volume_Å3_per_atom": 15.36, "magnetic_order": "ferromagnetic", "kind_of_order_is_decided_in_this_method": true, "net_moment_μB_per_formula_unit": 2.0, "formation_energy_with_spin_orbit_eV_per_atom": -1.461, "band_gap_with_spin_orbit_eV": 0.0, "states_at_fermi_level_with_spin_orbit_per_eV_per_atom": 0.42, "dimensions_of_bonding": 3, "is_polar": false, "nearest_neighbours_Å": {"Pb–F": 2.09, "Ag–F": 2.2}, "neighbours": {"Ag": "7 F at 2.20 to 2.81 Å", "Pb": "6 F at 2.09 Å [PbF₆ octahedron]", "F1": "4 Ag at 2.20 to 2.51 Å", "F2": "1 Pb at 2.09 Å and 3 Ag (1 at 2.37, 1 at 2.66 and 1 at 2.81 Å)"}, "shortest_distances_of_other_pairs_Å": {"Ag–Ag": 3.66, "Ag–Pb": 3.82}, "lowest_mixture_of_other_formulas": [{"formula": "Ag3F4", "space_group": "I-42d", "share_of_atoms": 0.368, "formation_energy_eV_per_atom": -1.241, "structure_is_by_analogy": true}, {"formula": "AgF2", "space_group": "Pbca", "share_of_atoms": 0.316, "formation_energy_eV_per_atom": -1.328, "structure_is_from": "the Materials Project"}, {"formula": "AgPbF4", "space_group": "I4/mcm", "share_of_atoms": 0.316, "formation_energy_eV_per_atom": -1.962, "structure_is_from": "Alexandria"}], "energy_above_that_mixture_meV_per_atom": 20}, "structure": {"cell": {"a": 10.215, "c": 9.687}, "sites": [["Ag", "18f", 0.0381, 0.2476, 0.6444], ["Pb", "3a", 0, 0, 0], ["F", "18f", 0.0166, 0.2309, 0.398], ["F", "18f", 0.0486, 0.189, 0.8793]], "relaxed_in": "r²SCAN", "before_relaxation": {"source": "a calculated one from the Alexandria database", "space_group": "R-3", "cell": {"a": 10.54, "c": 9.72}, "sites": [["Ag", "18f", 0.0388, 0.2484, 0.6452], ["Pb", "3a", 0, 0, 0], ["F", "18f", 0.012, 0.232, 0.4009], ["F", "18f", 0.0438, 0.1854, 0.8758]]}}, "notes_on_the_results": {"notes": ["Through its 7 F, Ag shares edges with 8 Ag and 1 Pb, and corners with 2 Ag and 1 Pb. Through its 6 F, Pb shares edges with 6 Ag, and corners with 6 Ag.", "The relaxed crystal is itself among the listed phases, one from Alexandria.", "Its Fermi level lies about 0.3 eV below a gap of about 0.3 eV, with 2 holes between them for every 19 atoms."]}, "run_times": {"relaxation_and_ground_state": ["The learned potential PET-MAD, first guess at the structure, which DFT may not use (19 atoms): 13 s on 4 vCPUs (AMD EPYC).", "Our DFT code, r²SCAN single point, 2 runs (19 atoms): 12 s (100 k-points, light settings) and 22 s (54 k-points, spin-polarised) on 4 vCPUs (Intel Xeon).", "Our DFT code, r²SCAN single point, 14 runs (spin-polarised): from 5 s (19 atoms, 100 k-points, light settings) to 54 s (38 atoms, 162 k-points) on 16 vCPUs, summing to 7.0 min.", "Our DFT code, r²SCAN relaxation (19 atoms, 162 k-points, spin-polarised, 6 steps): 41 s on 16 vCPUs (Intel Xeon).", "Our DFT code, r²SCAN single point with band energies, 2 runs (19 atoms, 324 k-points, spin-polarised): 32 s (bands at 3 k-points) and 59 s (bands at 138 k-points) on 16 vCPUs (Intel Xeon).", "Our DFT code, r²SCAN single point with density of states (19 atoms, 81 k-points, 648-point k-mesh for the density of states, spin-polarised): 25 s on 16 vCPUs (Intel Xeon).", "Our DFT code, r²SCAN+SOC single point with density of states (19 atoms, 81 k-points, 648-point k-mesh for the density of states): 61 s on 16 vCPUs (Intel Xeon).", "Together these used 2.9 vCPU-hours."]}}